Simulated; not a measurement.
{"formula": "HfCoGa", "space_group": "P-62m", "property": "relaxed structure and formation energy", "method": {"name": "r²SCAN", "program": "dft", "known_error": "On magnetic metals in our tests, it missed measured formation enthalpies by 0.08 eV per atom and volumes by 2% on average. Its competing phases and elements may have used one too. Put on one zero, their energies agreed within 0.13 meV per atom in nine of ten, but about one magnetic run in fifty ended in another state."}, "notes": ["A learned potential took the relaxation's first steps, and DFT finished it. No distortion of lower symmetry was looked for, except any that an order of spins or orbitals brings, so the crystal may be unstable against one.", "The values with spin–orbit coupling rest on a further run, with no atom moved and the spins started along c. All the others leave it out.", "The hull is built from a list of measured and predicted phases of these elements, in the same method. Most of those were relaxed by a learned potential and then loosely by DFT, which in a few left the potential's cell as it was.", "In our tests the cohesive energies of 22 transition metals missed by 0.4 eV per atom on average, and a compound carries its elements' errors in proportion.", "The states at the Fermi level are averaged over about 0.1 eV.", "A label such as Co1 counts that element's sites, in the structure's order.", "The formation energy is relative to hcp Hf, ferromagnetic fcc Co (lower in r²SCAN than its usual form) and α-Ga.", "r²SCAN puts the magnetic metals Cr, Fe and Co too low in energy beside many of their compounds, so one that has been made can seem unstable, most of all where that element is among its competing phases. In our tests, the formation energies of CoSb, Co₂P, Zr₂Co, HfCo₂, FeGe, FeSi and Cr₃Si lay about 0.1 to 0.2 eV per atom above measured ones, but those of Pt's alloys with Cr or Fe (CrPt₃, FePt, FePt₃ and Fe₃Pt) lay about as far below.", "r²SCAN can give a metal moments that are too large, or that the real one lacks, and can choose the wrong order."], "caution": "Some of these results are doubtful; see the notes after them.", "values": {"formation_energy_eV_per_atom": -0.513, "energy_above_hull_meV_per_atom": 0, "cohesive_energy_eV_per_atom": 5.16, "band_gap_eV": 0.0, "states_at_fermi_level_per_eV_per_atom": 0.58, "unenhanced_sommerfeld_coefficient_mJ_per_K2_per_mol_of_atoms": 1.37, "density_g_per_cm3": 11.27, "volume_Å3_per_atom": 15.08, "magnetic_order": "ferrimagnetic", "kind_of_order_is_decided_in_this_method": false, "net_moment_μB_per_formula_unit": 0.28, "formation_energy_with_spin_orbit_eV_per_atom": -0.517, "band_gap_with_spin_orbit_eV": 0.0, "states_at_fermi_level_with_spin_orbit_per_eV_per_atom": 0.56, "dimensions_of_bonding": 3, "is_polar": false, "nearest_neighbours_Å": {"Co–Ga": 2.46, "Hf–Co": 2.68}, "neighbours": {"Hf": "5 Co (4 at 2.68 and 1 at 2.77 Å), 6 Ga (2 at 2.84 and 4 at 2.93 Å) and 2 Hf at 3.23 Å", "Co1": "6 Ga at 2.46 Å and 3 Hf at 2.77 Å", "Co2": "3 Ga at 2.58 Å and 6 Hf at 2.68 Å", "Ga": "4 Co (2 at 2.46 and 2 at 2.58 Å) and 6 Hf (2 at 2.84 and 4 at 2.93 Å)"}, "shortest_distances_of_other_pairs_Å": {"Ga–Ga": 3.22, "Co–Co": 3.23}, "lowest_mixture_of_other_formulas": [{"formula": "Co2HfGa", "space_group": "Fm-3m", "share_of_atoms": 0.667, "formation_energy_eV_per_atom": -0.457, "structure_is_from": "the Materials Project"}, {"formula": "HfGa", "space_group": "I4_1/amd", "share_of_atoms": 0.333, "formation_energy_eV_per_atom": -0.604, "structure_is_by_analogy": true}], "energy_above_that_mixture_meV_per_atom": -7}, "structure": {"cell": {"a": 6.967, "c": 3.229}, "sites": [["Hf", "3f", 0.398, 0, 0], ["Co", "1a", 0, 0, 0], ["Co", "2d", "1/3", "2/3", 0.5], ["Ga", "3g", 0.7329, 0, 0.5]], "relaxed_in": "r²SCAN", "before_relaxation": {"source": "a calculated one from the Materials Project", "space_group": "P-62m", "cell": {"a": 6.919, "c": 3.246}, "sites": [["Hf", "3f", 0.4007, 0, 0], ["Co", "1a", 0, 0, 0], ["Co", "2d", "1/3", "2/3", 0.5], ["Ga", "3g", 0.7347, 0, 0.5]]}}, "notes_on_the_results": {"notes": ["The HfGa in the mixture lies 29 meV per atom below a measured form, which is in space group Pbcm (COD 1522450).", "Learned potentials relaxed some other structures of this formula and put them higher, and DFT didn't calculate them. The nearest is in space group Amm2, and is estimated to lie about 135 meV per atom higher.", "The relaxed crystal is itself among the listed phases, one from the Materials Project, and the Materials Project or the COD lists a sample in its space group.", "The magnetic order is undecided, since most of the net moment is that of Co spins, alone or in chains or layers, on which the other spins' couplings largely cancel, and no order was obtained that differs only in that these alternate."]}, "run_times": {"relaxation_and_ground_state": ["r²SCAN single point, 8 runs (9 atoms): from 17 s (432 k-points, light settings) to 53 s (735 k-points, spin-polarised) on 4 vCPUs (AMD EPYC), summing to 4.5 min.", "r²SCAN single point, 4 runs (spin-polarised): from 21 s (9 atoms, 720 k-points) to 60 s (18 atoms, 360 k-points) on 16 vCPUs (AMD EPYC), summing to 2.9 min.", "r²SCAN relaxation, 5 runs (spin-polarised): from 18 s (9 atoms, 324 k-points, 4 steps) to 61 s (18 atoms, 144 k-points, 5 steps) on 16 vCPUs (AMD EPYC), summing to 2.8 min.", "r²SCAN single point, 4 runs (18 atoms, spin-polarised, light settings): from 6.0 min (6×6×6 k-mesh) to 12 min (216 k-points) on 16 vCPUs (AMD EPYC), summing to 35 min.", "r²SCAN single point with band energies (9 atoms, 720 k-points, bands at 210 k-points, spin-polarised): 35 s on 16 vCPUs (AMD EPYC).", "r²SCAN single point with density of states (9 atoms, 225 k-points, 1,800-point k-mesh for the density of states, spin-polarised): 19 s on 16 vCPUs (AMD EPYC).", "r²SCAN+SOC single point with density of states (9 atoms, 225 k-points, 1,800-point k-mesh for the density of states): 3.8 min on 16 vCPUs (AMD EPYC).", "Together these used 13 vCPU-hours."]}}